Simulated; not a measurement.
{"formula": "Sr3Cu2Zn4", "space_group": "P-6m2", "property": "optical response and colour of a metal", "method": {"name": "r²SCAN", "program": "dft", "known_error": "In our tests on 21 metals, its reflectance near 633 nm missed the measured one by 4 percentage points in the median, but by 19 to 28 in copper, TiN and AuAl₂, and in an earlier test by 38 in VN."}, "notes": ["The spectrum is that of independent particles, without local fields or spin–orbit coupling. The free electrons' damping isn't calculated, but taken as 0.1 eV. The transitions between bands are smeared by 0.1 eV, and their lifetimes, which would smooth peaks and dips, are left out.", "A reflectance is a flat surface's at normal incidence, and the colour is that of its mirror reflection in daylight. They and ε are means over polarisations. The film is free-standing and has that mean ε, and the sunlight is AM1.5G. The sphere is far smaller than the wavelength, and a value for a range is a mean over photon energy.", "r²SCAN puts the filled d bands of Cu too high, so any transitions from them begin too low, in a true metal by some tenths of an eV.", "The lowest plasmon is taken as the first energy at which ε₁ rises through zero with an ε₂ under 2, or under 5 if that zero is sharp. The strongest peak of energy loss can lie far higher. Over 8 eV ε₁ often grazes zero, so the plasmon can be many eV wide, and another zero could have counted. Its energy hasn't been tested against measurement."], "values": {"unscreened_plasma_energy_of_free_electrons_eV": 5.01, "least_unscreened_plasma_energy_over_polarisations_eV": 3.43, "polarisation_of_plasmon_and_onset": "across c", "lowest_plasmon_eV": 10.12, "interband_onset_eV": null, "reflectance_percent": {"450 nm": 63, "550 nm": 66, "633 nm": 68, "650 nm": 69}, "permittivity_at_633_nm": {"ε1": -13, "ε2": 8.2}, "interband_ε2": {"0.5 eV": 65, "0.75 eV": 25, "1 eV": 14, "1.25 eV": 16, "1.5 eV": 18, "2 eV": 7.4, "3 eV": 4.2, "5 eV": 3.0}, "plasmonic_quality_−ε1/ε2_at_633_nm": 1.6, "colour_CIELAB": {"L*": 85, "a*": 1, "b*": 4, "C*": 4}, "sunlight_absorbed_by_an_opaque_piece_percent": 28, "daylight_through_a_10_nm_film_percent": 46, "width_of_hyperbolic_range_eV": 0.0, "absorption_of_a_small_sphere_in_water_um2_per_um3": {"400 to 700 nm": 29, "700 to 1350 nm": 6.7}, "mean_interband_ε2_from_800_to_2500_nm": 22}, "structure": {"cell": {"a": 4.373, "c": 26.327}, "sites": [["Sr", "2g", 0, 0, 0.0769], ["Sr", "2g", 0, 0, 0.2497], ["Sr", "2g", 0, 0, 0.414], ["Cu", "1c", "1/3", "2/3", 0], ["Cu", "1e", "2/3", "1/3", 0], ["Cu", "2h", "1/3", "2/3", 0.3321], ["Zn", "1d", "1/3", "2/3", 0.5], ["Zn", "1f", "2/3", "1/3", 0.5], ["Zn", "2h", "1/3", "2/3", 0.164], ["Zn", "2i", "2/3", "1/3", 0.1644], ["Zn", "2i", "2/3", "1/3", 0.332]], "relaxed_in": "r²SCAN", "starting_structure": "a calculated one from the Alexandria database"}, "ground_state": {"method": "r²SCAN", "program": "dft", "energy_above_hull_meV_per_atom": 29, "magnetic_order": "none"}, "notes_on_the_results": {"notes": ["The free electrons' plasma energy is 5.01 eV (5.6 across c and 3.4 along c). The plasmon is given for light polarised across c, where the crystal conducts best. With the transitions between bands, the lowest plasmon lies at 10.12 eV, where that polarisation's ε₁ rises through zero and ε₂, with the free electrons' part, is 0.72.", "Up to 8 eV, the mean ε₂ of the transitions between bands has a local peak of 18 at 1.5 eV. For light polarised across c, the ε₂ of the transitions between bands is already over 1 at 0.3 eV, the lowest energy that is looked at, so no onset is given. A clear window, in which it stays under 1 just above the plasmon, is looked for only where the plasmon lies under 5 eV.", "At 633 nm, by axis, ε is −19 + 9.6i across c and −1.6 + 5.3i along c. Depending on the polarisation, it reflects 82% across c and 40% along c, a contrast of 42 points.", "Between 0.5 and 5 eV, a small sphere of it in water absorbs with its most prominent peak at 4.24 eV, where its cross-section for each volume is 119 μm² per μm³ and ε is −2.3 + 2.5i for the polarisation that absorbs most. The sphere's plasmon needs ε₁ near −3.5 and a small ε₂.", "From 4.49 eV to 5.89 eV, ε₁ is negative for one polarisation and positive for another, and that is the widest of several such stretches. But to count as hyperbolic it has to be larger in size than ε₂ in both, and no such range is 0.05 eV wide. Within that stretch it comes nearest at 5.41 eV, where ε is −0.69 + 2.3i across c and 1.0 + 3.2i along c."]}, "run_times": {"this_property": ["r²SCAN single point with independent-particle optics (18 atoms, 200 k-points, 270 bands, k·p interpolation between the k-points): 6.3 min on 4 vCPUs (Intel Xeon)."]}}